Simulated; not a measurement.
{"formula": "Li3MnPtO6", "space_group": "C2", "property": "band gap", "method": {"name": "HSE06, without phonons or spin–orbit coupling", "program": "dft", "known_error": "In our tests on 44 magnetic insulators of 3d metals, HSE06 missed the measured gap, mostly an edge of absorption, by 0.7 eV on average, and was usually too wide."}, "notes": ["HSE06 with spin–orbit coupling isn't set up here for magnets.", "Spin–orbit coupling, which is left out, may change this gap.", "Coordinates of k are in the reciprocal axes of the conventional cell.", "The remaining notes are on the crystal's structure and ground state.", "Without a U, r²SCAN can turn an insulating oxide or halide with moments into a metal.", "r²SCAN can give a metal moments that are too large, or that the real one lacks, and can choose the wrong order."], "caution": "Some of these results are doubtful; see the notes after them.", "values": {"band_gap_eV": 0.74, "gap_type": "direct", "valence_top_at": "zone-boundary point k = (0, 1, 0)", "conduction_bottom_at": "zone-boundary point k = (0, 1, 0)", "least_direct_gap_eV": 0.74, "band_gap_with_spin_orbit_eV": null}, "structure": {"cell": {"a": 5.117, "b": 8.602, "c": 5.163, "beta": 111.65}, "sites": [["Li", "2a", 0, 0, 0], ["Li", "2a", 0, 0.3415, 0], ["Li", "2b", 0, 0.5022, 0.5], ["Mn", "2b", 0, 0.8229, 0.5], ["Pt", "2b", 0, 0.1644, 0.5], ["O", "4c", 0.219, 0.9852, 0.7207], ["O", "4c", 0.235, 0.8229, 0.2845], ["O", "4c", 0.2453, 0.1737, 0.2747]], "relaxed_in": "r²SCAN", "starting_structure": "a calculated one from the Open Quantum Materials Database"}, "ground_state": {"method": "r²SCAN", "program": "dft", "energy_above_hull_meV_per_atom": 83, "band_gap_eV": 0.0, "band_gap_with_spin_orbit_eV": 0.0, "magnetic_order": "ferrimagnetic"}, "notes_on_the_results": {"notes": ["Both edges belong to the majority spin.", "HSE06 can hold up moments and open a false gap in a compound of a 4d or 5d metal that is really a metal, as many ruthenates and molybdates are.", "The structure was relaxed as a metal's, since r²SCAN leaves it no gap.", "The remaining notes are on the crystal's structure and ground state.", "Spin–orbit coupling takes the ground state's density of states at the Fermi level from 0.14 to 0.23 per eV per atom."]}, "run_times": {"this_property": ["HSE06 single point with band energies, 3 runs (11 atoms, 180 k-points, spin-polarised): from 82 s (bands at 5 k-points) to 2.1 min (bands at 15 k-points) on 16 vCPUs (Intel Xeon), summing to 5.0 min.", "PBEsol+U single point, 6 runs (11 atoms, 3×3×3 k-mesh, spin-polarised): 8 to 13 s each on 4 vCPUs (Intel Xeon), summing to 61 s.", "PBEsol+U search for the lowest filling of the orbitals (11 atoms, 3×3×3 k-mesh, spin-polarised, light settings): 11 s on 4 vCPUs (Intel Xeon).", "Together these used 84 vCPU-minutes."]}}